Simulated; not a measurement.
{"formula": "K2MoAs2O9", "space_group": "P2_1/c", "property": "refractive index and optical absorption", "method": {"name": "r²SCAN by independent particles, moved to HSE06's gap, without excitons, local fields, phonons or spin–orbit coupling", "program": "dft", "known_error": "In our tests on 54 crystals with direct gaps over 1.2 eV, it missed the refractive index measured below the gap by 3% on average, while Abbe numbers were about a quarter too high, and absorption near the edge was often only half the measured."}, "notes": ["The onsets share the error of HSE06's gap. In our tests on 35 oxides of early transition metals to which it gave over 4 eV, HSE06's gap was always wider than the measured one, mostly an edge of absorption, by 1.0 eV on average.", "Coordinates of k are in the reciprocal axes of the conventional cell.", "The remaining notes are on the crystal's structure and ground state.", "In a wide-gap oxide of Ti, V, Nb, Ta, Mo or W, the gap in r²SCAN is typically 0 to 15% below the measured edge of absorption, by our tests."], "structure": {"cell": {"a": 7.458, "b": 13.931, "c": 9.537, "beta": 115.95}, "sites": [["K", "4e", 0.0356, 0.0902, 0.355], ["K", "4e", 0.3367, 0.5468, 0.6262], ["Mo", "4e", 0.4287, 0.216, 0.1724], ["As", "4e", 0.1342, 0.1594, 0.8087], ["As", "4e", 0.2809, 0.6659, 0.9649], ["O", "4e", 0.0692, 0.0557, 0.8542], ["O", "4e", 0.0718, 0.727, 0.8228], ["O", "4e", 0.2075, 0.2378, 0.9627], ["O", "4e", 0.2131, 0.5635, 0.0096], ["O", "4e", 0.295, 0.1569, 0.7295], ["O", "4e", 0.3053, 0.1404, 0.2422], ["O", "4e", 0.3504, 0.7457, 0.1165], ["O", "4e", 0.4476, 0.636, 0.3908], ["O", "4e", 0.4424, 0.6614, 0.8863]], "relaxed_in": "r²SCAN", "starting_structure": "a measured one from the Crystallography Open Database"}, "values": {"refractive_index_at_long_wavelengths": 1.77, "electronic_permittivity": 3.12, "refractive_index_at_589_nm": 1.8, "refractive_index_at_589_nm_by_polarisation": {"at 51° from a": 1.74, "along b": 1.78, "at 25° from c": 1.88}, "birefringence_at_long_wavelengths": 0.13, "birefringence_at_589_nm": 0.141, "abbe_number": 30, "onset_of_direct_absorption_at_1_per_μm_eV": 4.33, "onset_above_band_gap_eV": 0.02, "onset_of_direct_absorption_at_10_per_μm_eV": 4.9, "direct_absorption_at_589_nm_per_μm": 0, "efficiency_of_an_ideal_solar_cell_0.5_μm_thick_by_direct_absorption_percent": 0.0}, "ground_state": {"method": "r²SCAN", "program": "dft", "energy_above_hull_meV_per_atom": 0, "magnetic_order": "none"}, "notes_on_the_results": {"notes": ["Every transition is moved up by 1.20 eV, which makes the least direct gap 4.31 eV, as in HSE06. That is also its band gap.", "The transition across r²SCAN's least direct gap, at the zone-boundary point k = (0.5, 0, 0), is weak: its Kane energy 2|p|²/m is 0.09 eV, as a mean over polarisations. Several states lie at each end, and the Kane energy is summed over those at one end. The first transition at that point whose mean Kane energy is 1 eV or more lies 1.41 eV higher.", "Some polarisation reaches 1 per μm at 4.31 eV, and at 4.56 eV all of them do, a spread of 0.25 eV. The first polarisation lies at 52° from a and the last at 17° from a, 69° apart.", "Up to 11 eV, the mean ε₂, smoothed by 0.1 eV, has peaks of 3.9 at 6.0 eV and 3.2 at 9.6 eV."]}, "run_times": {"this_property": ["HSE06 single point with band energies (56 atoms, 8 k-points, bands at 4 k-points): 1.7 min on 32 vCPUs (Intel Xeon).", "r²SCAN single point with independent-particle optics (56 atoms, 24 k-points, 434 bands, k·p interpolation between the k-points): 63 s on 16 vCPUs (AMD EPYC).", "r²SCAN single point with independent-particle optics (56 atoms, 24 k-points, 1 k-point for the optics, 111 empty bands): 65 s on 16 vCPUs (Intel Xeon).", "Together these used 89 vCPU-minutes."]}}